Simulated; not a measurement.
{"formula": "Sr4HfO6", "space_group": "R-3c", "property": "orbital make-up of the electronic states", "method": {"name": "r²SCAN, with Löwdin's projections of the states", "program": "our DFT code", "known_error": "In our tests on 61 crystals, our DFT code and VASP agreed within 0.05 eV on a centre and 1 point on a share nine times in ten, but another choice of orbitals often changes a share by 10 to 60% of itself, and typically moves a centre by 0.1 eV, or by 0.3 for an early metal's d and 0.7 for a metal's p."}, "notes": ["Our DFT code projects the states on free atoms' orbitals, made orthogonal by Löwdin's method, and our own script averages over energy, so counts and shares are approximate.", "A shell's centre is the mean energy of the middle 80% of its filled states, over all its element's atoms, and its marks are the means around their 10% and 90% points. Its count includes its share of the bonds, so a formally empty shell has one too.", "What a shell has below the lowest energy that is counted, as in the 2s bands of N, O and F, is left out, so its count can be short.", "Energies are from the valence-band top, and states are counted down to −12 eV. A shell may have gaps between its marks, so its centre is a mean and needn't be a level. Weight in a distant band can pull a mark far out, and the centre too.", "The shares of the highest filled and the lowest empty state are means over any states that are degenerate with them. Those within 0.3 eV can differ, since a flatter band nearby can outweigh that state.", "The rest of the states lies in shells that aren't named, such as most elements' outer s, or in no orbital, as between the atoms. Most metals' empty p shells aren't projected on, so their neighbours' counts and shares take in part of that weight.", "The empty d shell of Sr is projected on for the shares, and not for the counts.", "The d shell of Sr is wide enough to take in part of the neighbours' states, so its weight in the filled states can be too high.", "These states are calculated without spin–orbit coupling, which would split Hf 5d.", "The remaining notes are on the crystal's structure and ground state.", "The gap in r²SCAN is typically 20 to 30% too narrow, by our tests."], "structure": {"cell": {"a": 9.924, "c": 12.12}, "sites": [["Sr", "6a", 0, 0, 0.25], ["Sr", "18e", 0.3572, 0, 0.25], ["Hf", "6b", 0, 0, 0], ["O", "36f", 0.0271, 0.1838, 0.3984]], "relaxed_in": "r²SCAN", "starting_structure": "a calculated one from the Alexandria database"}, "values": {"filled_shells": {"Hf 5d": {"electrons_per_atom": 1.8, "centre_eV": -2.31, "lower_mark_eV": -2.7, "upper_mark_eV": -1.6}, "O 2p": {"electrons_per_atom": 5.2, "centre_eV": -1.27, "lower_mark_eV": -2.5, "upper_mark_eV": -0.2}}, "shares_within_0.3_eV_of_the_valence_band_top_percent": {"O 2p": 94, "Sr 4d": 3, "the rest": 3}, "shares_within_0.3_eV_of_the_conduction_band_bottom_percent": {"Sr 4d": 56, "Hf 5d": 23, "O 2p": 6, "the rest": 15}, "shares_of_the_highest_filled_state_percent": {"O 2p": 96, "Sr 4d": 2, "the rest": 3}, "shares_of_the_lowest_empty_state_percent": {"Sr 4d": 56, "Hf 5d": 26, "O 2p": 4, "the rest": 13}}, "ground_state": {"method": "r²SCAN", "program": "our DFT code", "energy_above_hull_meV_per_atom": 66, "magnetic_order": "none"}, "run_times": {"this_property": ["Our DFT code, r²SCAN single point with density of states, 2 runs (22 atoms, 4×4×4 k-mesh, 8×8×8 k-mesh for the density of states): 45 to 75 s each on 16 vCPUs (Intel Xeon).", "Of these, the runs added for the analysis of the shells (methods run: r²SCAN) used 20 vCPU-minutes.", "Of these, the runs added for the analysis of the band edges (methods run: r²SCAN) used 12 vCPU-minutes.", "A calculation may also rest on runs that weren't added for it."]}}